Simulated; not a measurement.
{"formula": "KHSiO3", "space_group": "Cmce", "property": "band gap", "method": {"name": "HSE06, without phonons or spin–orbit coupling, but for the values that name the coupling", "program": "dft"}, "notes": ["HSE06's band edges were sought on its k-mesh, at points where the ground state's bands lie at or near their edges, and where its own levels pointed to a narrower gap. So a place that symmetry doesn't fix is usually taken from those bands, and is only rough.", "Coordinates of k are in the reciprocal axes of the conventional cell."], "structure": {"cell": {"a": 11.537, "b": 9.622, "c": 11.221}, "sites": [["K", "8e", 0.25, 0.2378, 0.25], ["K", "8f", 0, 0.1806, 0.5424], ["H", "8c", 0.25, 0.25, 0], ["H", "8f", 0, 0.1659, 0.3092], ["Si", "8d", 0.1976, 0, 0], ["Si", "8f", 0, 0.0161, 0.8152], ["O", "8f", 0, 0.0606, 0.3149], ["O", "8f", 0, 0.1789, 0.8004], ["O", "16g", 0.1131, 0.0469, 0.1122], ["O", "16g", 0.2273, 0.1346, 0.5339]], "relaxed_in": "r²SCAN", "starting_structure": "a measured one from the Crystallography Open Database"}, "values": {"band_gap_eV": 6.63, "gap_type": "indirect", "valence_top_at": "near k = (0, 0.51, 0)", "conduction_bottom_at": "Γ", "least_direct_gap_eV": 6.72, "least_direct_gap_at": "Γ", "band_gap_with_spin_orbit_eV": 6.63}, "ground_state": {"method": "r²SCAN", "program": "dft", "energy_above_hull_meV_per_atom": 0, "band_gap_eV": 5.53, "magnetic_order": "none"}, "notes_on_the_results": {"notes": ["Spin–orbit coupling doesn't change the gap in r²SCAN on this structure, and so is taken not to change HSE06's."], "on_the_method": {"known_error": "In our tests on 19 crystals other than halides to which it gave over 6 eV, HSE06 missed the measured gap, mostly an edge of absorption, by 0.65 eV on average, and was usually too narrow."}}, "run_times": {"this_property": ["HSE06 single point with band energies (48 atoms, 8 k-points, bands at 4 k-points): 54 s on 16 vCPUs (AMD EPYC).", "r²SCAN+SOC single point with band energies (48 atoms, 16 k-points, with a search for the band edges over many further k-points): 39 s on 16 vCPUs (AMD EPYC).", "Together these used 25 vCPU-minutes.", "Of these, the runs added for a study of the band edges with spin–orbit coupling (methods run: r²SCAN+SOC) used 10 vCPU-minutes.", "A calculation may also rest on runs that weren't added for it."]}}